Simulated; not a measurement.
{"formula": "Ba2OSe", "space_group": "Pmn2_1", "property": "point defect", "of": {"defect": "Cl on O's site"}, "method": {"name": "r²SCAN+rVV10 supercell at one k-point, searched from several starting structures in PBEsol, relaxed in VASP, given its energies by single points in our DFT code, corrected for its size, and set against HSE06's band edges", "program": "VASP 6.6.1 for the supercells' structures, with our DFT code for their energies, our DFT code for the band edges and the permittivity, and pydefect 0.10.1 for the correction", "known_error": "Twenty donors' levels were 0.15 eV from measured ones on average, but the seven deeper than 0.1 eV were 0.4 off and the worst 1.4; formation energies were 0.5 eV off for Schottky and Frenkel pairs, nearly all in halides, and a like calculation of neutral oxygen vacancies was 0.8 eV off. All those tests but the oxygen vacancies' had VASP's energies for the supercells, and not our DFT code's. The cells weren't relaxed again in our DFT code, which would usually change the energies only slightly."}, "notes": ["Charges from +1 to −1 were calculated, in a supercell of 48 atoms whose images lie 10.7 Å apart. There, at one mean-value k-point, away from Γ, VASP relaxed ten defect structures with PBEsol, and then, with r²SCAN+rVV10, the best at each charge that the defect held. A relaxation stops, often at its first step in the second functional, once it is predicted to gain under 4 meV more in the first or 8 meV in the second, and that gain is counted. One that runs out of steps may have up to 50 meV left. The size correction (after Kumagai and Oba) uses a static permittivity of 13 to 22 by axis.", "The remaining notes are on the crystal's structure and ground state.", "The gap in r²SCAN+rVV10 is typically 20 to 30% too narrow, by our tests."], "caution": "Some of these results are doubtful; see the notes after them.", "structure": {"cell": {"a": 4.107, "b": 8.483, "c": 6.553}, "sites": [["Ba", "2a", 0, 0.07, 0], ["Ba", "2a", 0, 0.6508, 0.0856], ["O", "2a", 0, 0.1251, 0.6207], ["Se", "2a", 0, 0.6479, 0.5933]], "relaxed_in": "r²SCAN+rVV10", "starting_structure": "a calculated one from the Open Quantum Materials Database"}, "values": {"host_band_gap_eV": 2.9, "stable_charges": [1, 0], "further_charges_may_be_stable": true, "transition_levels": [{"charges": "+1/0", "above_valence_band_eV": 2.88, "below_conduction_band_eV": 0.02, "kind": "shallow donor"}], "formation_energy_with_fermi_level_at_valence_band_top_eV": {"+1": -2.15, "0": 0.73}, "formation_energy_with_fermi_level_in_mid_gap_eV": -0.7, "growth_for_these_energies": {"favours_the_defect": "most", "chemical_potentials_from_elements_at_0_K_eV": {"Cl": -4.63, "O": -5.62}, "in_equilibrium_with": ["the phases into which the crystal would decompose, in its place", "solid BaO from the Materials Project", "solid BaSe from the Materials Project", "solid Ba₆Se₅Cl from Alexandria"]}}, "ground_state": {"method": "r²SCAN+rVV10", "program": "our DFT code", "energy_above_hull_meV_per_atom": 104, "magnetic_order": "none"}, "notes_on_the_results": {"notes": ["Aligned by the mean electrostatic potential, HSE06's valence-band top lies 0.37 eV below r²SCAN+rVV10's, and its conduction-band bottom 0.29 eV above r²SCAN+rVV10's, whose gap is 2.24 eV with the supercell's settings. Unless it is said below, a deep level stays put while those edges move, so its depth changes by that edge's shift.", "The formation energies and levels are from single points in our DFT code with r²SCAN+rVV10, at the same k-point, on the structures that VASP relaxed: the perfect cell's and the defect's at a charge of +1. The elements' energies are our DFT code's too, as the chemical potentials are. The structures, the spins, the orbitals that decide which states count and the band masses are VASP's. So are r²SCAN's own gap and band edges above.", "The level (+1/0) is shallow: no deeper state of its electron was found by a search that began in PBEsol, and a hydrogen-like model with a calculated band mass of 0.45 free-electron masses binds it by roughly 0.022 eV.", "At a charge of +1, it has 5 Ba at 3.05 to 3.09 Å, where O had 5 Ba at 2.53 to 2.81 Å.", "These energies put the crystal 104 meV per atom above its competing phases of other formulas, so it is taken as level with them, which narrows the chemical potentials' range or fixes them.", "At a charge of −1 the extra electrons spread widely from each of the search's usual starting structures that settled in PBEsol, whose conduction band lies too low. So four distorted starting structures were relaxed again at a k-point where that band lies 0.37 eV higher. None gave a settled structure with those electrons localised in the gap. A DX centre isn't ruled out.", "Cl₂ and O₂ are taken as no richer than at 1000 K and 1 bar, and all else is at 0 K. With the Fermi level less than 2.15 eV above the valence-band top its energy is below zero, so it would form until it had pushed the Fermi level back. No growth is in equilibrium with so unstable a crystal. Its own atoms' chemical potentials are on average 0.10 eV higher than those that are used, and one element's may be many times that, which would shift the formation energies, but not the levels.", "Only the nearest neighbours are listed, so longer bonds may be left out. HSE06 often makes so wide a gap too narrow, by a few tenths of an eV or, in the widest, by over 2 eV, so levels may lie further from one edge or both than is given, and one just inside the true gap may be missed. The edges' error also passes into the formation energies of charged states, and of those with a shallow or localised carrier.", "The remaining notes are on the crystal's structure and ground state.", "Another structure of this formula, one built by analogy with a form of Ba₂OTe, in space group P4/nmm, lies 75 meV per atom below the crystal."]}, "run_times": {"this_property": ["Our DFT code, r²SCAN single point, 2 runs (8 atoms): 15 s (54 k-points) and 27 s (168 k-points) on 4 vCPUs (Intel Xeon).", "Our DFT code, r²SCAN single point with band energies, 3 runs (8 atoms): from 15 s (54 k-points, bands at 4 k-points) to 45 s (54 k-points, bands at 84 k-points) on 4 vCPUs (Intel Xeon), summing to 77 s.", "Our DFT code, HSE06 single point with band energies (8 atoms, 54 k-points, bands at 4 k-points): 80 s on 16 vCPUs (Intel Xeon).", "Our DFT code, r²SCAN DFPT Γ-point phonons, permittivity and Born charges with their ground state (8 atoms, 72 k-points, further k-points of its own for the field's response): 55 s on 16 vCPUs (Intel Xeon).", "pydefect, finite-size charge corrections, 9 runs: 2 s each on 4 vCPUs, summing to 18 s.", "Our DFT code, r²SCAN+rVV10 single point, 2 runs (48 atoms, 1 k-point): 58 s and 64 s (charged cell) on 4 vCPUs (Intel Xeon).", "Our DFT code, r²SCAN+rVV10 single point with band energies (8 atoms, 108 k-points, bands at 4 k-points): 32 s on 4 vCPUs (Intel Xeon).", "Its runs, timed or not, include those on the perfect crystal, and any on an element, but not those behind its hull of competing phases."]}}